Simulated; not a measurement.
{"formula": "Co(CO3)(O2)", "space_group": "P1", "property": "Bader charges", "method": {"name": "r²SCAN+U+rVV10 (U = 2.3 eV on Co), with Bader's analysis of the density", "program": "our DFT code", "known_error": "In our tests on over 100 crystals, our DFT code's and VASP's mean charges of an element differed by 0.01 e in the median, and by about 0.3 e at most, in perchlorates, where our DFT code's match a calculation with all the electrons."}, "notes": ["Sites are numbered by element in the order of the structure's list, and are given only where an element's atoms differ by 0.05 e or more.", "A Bader charge is not an oxidation state: in a salt it's usually smaller, and in an alloy it also counts how the atoms share the space.", "Our own script averages the atoms' charges, and gives any maximum of the density on a bond between two like atoms of a non-metal or metalloid to those atoms.", "The remaining notes are on the crystal's structure and ground state.", "In our tests on oxides, the gap in r²SCAN with a U missed measured ones by 0.5 eV on average, and was about as often too wide as too narrow.", "r²SCAN+U+rVV10 can choose the wrong magnetic order, or give one to a crystal that really has none."], "caution": "The crystal's structure or ground state is in some doubt; see the notes after the results.", "structure": {"cell": {"a": 3.18, "b": 4.552, "c": 5.794, "alpha": 80.11, "beta": 82.1, "gamma": 86.92}, "sites": [["Co", "1a", 0, 0, 0], ["C", "1a", 0.5865, 0.4383, 0.0792], ["O", "1a", 0.0401, 0.7292, 0.5486], ["O", "1a", 0.1645, 0.9323, 0.6289], ["O", "1a", 0.5012, 0.7214, 0.0769], ["O", "1a", 0.4964, 0.3103, 0.9079], ["O", "1a", 0.792, 0.2889, 0.2329]], "relaxed_in": "r²SCAN+U+rVV10 (U = 2.3 eV on Co)", "starting_structure": "a calculated one from the Alexandria database"}, "values": {"mean_charges_e": {"Co": 1.46, "C": 2.35, "O": -0.76}, "charges_of_unlike_sites_e": {"O1": 0.06, "O2": -0.09, "O3": -1.29, "O4": -1.25, "O5": -1.23}, "mean_basin_volumes_Å3": {"Co": 9.7, "C": 2.8, "O": 13.8}}, "ground_state": {"method": "r²SCAN+U+rVV10", "program": "our DFT code", "energy_above_hull_meV_per_atom": 124, "magnetic_order": "ferrimagnetic", "kind_of_order_is_decided_in_this_method": false}, "notes_on_the_results": {"notes": ["The remaining notes are on the crystal's structure and ground state.", "The crystal holds O₂ or O₃ units that are hardly reduced. They gain from oxygen's fitted energy without having reacted, so it looks more stable than it is.", "The magnetic order is undecided, since the lowest states are too close to rank with confidence."]}, "run_times": {"this_property": ["Our DFT code, r²SCAN+U+rVV10 single point with Bader charges (7 atoms, 468 k-points, spin-polarised): 84 s on 16 vCPUs (Intel Xeon)."]}}